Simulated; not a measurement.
{"material": "amorphous Ca₀.₈Sc₀.₂O₁.₁ on GaN", "family": "amorphous insulators on GaN and silicon carbide", "design": {"channel": "GaN", "host": "Ca", "guest": "Sc", "share": 0.2, "nitrogen": 0}, "what": "one periodic stack of amorphous Ca₀.₈Sc₀.₂O₁.₁ and GaN(0001), with two interfaces", "formula": "Ca48Ga120Sc12H18N120O75", "method": "Quenched from the melt with the learned potential PET-MAD, and partly relaxed in r²SCAN with the channel's inner planes held. The barriers use this stack's line-up, HSE06 edges for the channel, and dielectric-dependent PBE0 edges for the vibrating glass. The channel is two mirrored halves, whose backs are capped with hydrogen and face each other across a gap.", "check_against_measurements": {"summary": "Barriers for holes were compared with 18 photoemission values from three groups, mostly of simple oxides on GaN. A change of insulator within one group's values was 0.63 eV off, against 1.03 eV for predicting no change, but among the metal oxides alone it was hardly better than predicting no change. Barriers for electrons failed the same check (1.6 eV off, no better than no change), and oxynitrides, the interface's own dipole and the other properties are unchecked.", "properties": {"barrier for holes": {"bar": "missed, with an error in a change of 0.63 eV, where 0.5 was allowed and predicting no change gives 1.03", "least_change_taken_as_resolved": "0.65 eV"}}, "failed": {"barrier for electrons": "an error in a change of 1.63 eV, against a bar of 0.50 and 1.60 for predicting no change"}}, "known_limit": "Against 12 measured cases on GaN and SiC, ten of this method's conduction edges were within about 0.8 eV, as often high as low. MgO's was about 3 eV too low, and that of an oxide of Al and Ti 1.5 eV too high. So a change in the barrier for electrons between insulators was no better than predicting none.", "caveats": ["By our own rule, a cell is partly crystallised if its cations' strongest Bragg peak is over half a perfect crystal's. Glassy ones have 0.15 to 0.4 of it, and some lie between.", "The hybrid's gaps of these glasses can miss those of real films by about 2 eV either way. Silica's is 9.9 eV against a measured 8.9 (Afanas'ev and Stesmans, 2000), and MgO's barriers on GaN are 2.3 eV for holes and 0.1 for electrons, against a measured 1.2 and 2.8 (Supardan and colleagues, 2019)."], "quench_ps": 13.8, "partly_crystallised": false, "strongest_bragg_peak_of_the_cations": 0.155, "barriers_ev": {"electrons": 1.012, "holes": 0.935}, "r2scan_gap_at_one_k_point_ev": 1.506, "largest_force_left_ev_angstrom": 0.162, "structure_from_learned_potential": {"lattice_angstrom": [[9.567, 5.524, 0.0], [-9.567, 5.524, 0.0], [0.0, 0.0, 56.309]], "sites_fractional": [["Ga", 0.0025, 0.4986, 0.5003], ["Ga", 0.1611, 0.8256, 0.4994], ["Ga", 0.0159, 0.0037, 0.4988], ["Ga", 0.1644, 0.3324, 0.5013], ["Ga", 0.3466, 0.6728, 0.5006], ["Ga", 0.3438, 0.1764, 0.4999], ["Ga", 0.4983, 0.5035, 0.4975], ["Ga", 0.6863, 0.8419, 0.4992], ["Ga", 0.4964, 0.9985, 0.4905], ["Ga", 0.6697, 0.3348, 0.4893], ["Ga", 0.8254, 0.6605, 0.4984], ["Ga", 0.8391, 0.1723, 0.5004], ["N", 0.1729, 0.6654, 0.4881], ["N", 0.3292, 0.9997, 0.4874], ["N", 0.1783, 0.1738, 0.4872], ["N", 0.3295, 0.5007, 0.4874], ["N", 0.5125, 0.8392, 0.4869], ["N", 0.5046, 0.3383, 0.4854], ["N", 0.6657, 0.6695, 0.4862], ["N", 0.848, 0.0106, 0.4874], ["N", 0.668, 0.1653, 0.4863], ["N", 0.8386, 0.501, 0.4862], ["N", 0.9966, 0.8268, 0.487], ["N", 0.0005, 0.3343, 0.4874], ["Ga", 0.1679, 0.6661, 0.4533], ["Ga", 0.3292, 0.9999, 0.4518], ["Ga", 0.1676, 0.1685, 0.4528], ["Ga", 0.3311, 0.4993, 0.4529], ["Ga", 0.5012, 0.8301, 0.4517], ["Ga", 0.4972, 0.3338, 0.4509], ["Ga", 0.6666, 0.6671, 0.4521], ["Ga", 0.8359, 0.0016, 0.4528], ["Ga", 0.6693, 0.1659, 0.4504], ["Ga", 0.838, 0.504, 0.4512], ["Ga", 0.9994, 0.833, 0.4525], ["Ga", 0.0011, 0.3338, 0.453], ["N", 0.0, 0.5, 0.4408], ["N", 0.1667, 0.8333, 0.4408], ["N", 0.0, 0.0, 0.4408], ["N", 0.1667, 0.3333, 0.4408], ["N", 0.3333, 0.6667, 0.4408], ["N", 0.3333, 0.1667, 0.4408], ["N", 0.5, 0.5, 0.4408], ["N", 0.6667, 0.8333, 0.4408], ["N", 0.5, 0.0, 0.4408], ["N", 0.6667, 0.3333, 0.4408], ["N", 0.8333, 0.6667, 0.4408], ["N", 0.8333, 0.1667, 0.4408], ["Ga", 0.0, 0.5, 0.406], ["Ga", 0.1667, 0.8333, 0.406], ["Ga", 0.0, 0.0, 0.406], ["Ga", 0.1667, 0.3333, 0.406], ["Ga", 0.3333, 0.6667, 0.406], ["Ga", 0.3333, 0.1667, 0.406], ["Ga", 0.5, 0.5, 0.406], ["Ga", 0.6667, 0.8333, 0.406], ["Ga", 0.5, 0.0, 0.406], ["Ga", 0.6667, 0.3333, 0.406], ["Ga", 0.8333, 0.6667, 0.406], ["Ga", 0.8333, 0.1667, 0.406], ["N", 0.1667, 0.6667, 0.3947], ["N", 0.3333, 1.0, 0.3947], ["N", 0.1667, 0.1667, 0.3947], ["N", 0.3333, 0.5, 0.3947], ["N", 0.5, 0.8333, 0.3947], ["N", 0.5, 0.3333, 0.3947], ["N", 0.6667, 0.6667, 0.3947], ["N", 0.8333, 1.0, 0.3947], ["N", 0.6667, 0.1667, 0.3947], ["N", 0.8333, 0.5, 0.3947], ["N", 0.0, 0.8333, 0.3947], ["N", 1.0, 0.3333, 0.3947], ["Ga", 0.1667, 0.6667, 0.3599], ["Ga", 0.3333, 1.0, 0.3599], ["Ga", 0.1667, 0.1667, 0.3599], ["Ga", 0.3333, 0.5, 0.3599], ["Ga", 0.5, 0.8333, 0.3599], ["Ga", 0.5, 0.3333, 0.3599], ["Ga", 0.6667, 0.6667, 0.3599], ["Ga", 0.8333, 1.0, 0.3599], ["Ga", 0.6667, 0.1667, 0.3599], ["Ga", 0.8333, 0.5, 0.3599], ["Ga", 0.0, 0.8333, 0.3599], ["Ga", 1.0, 0.3333, 0.3599], ["N", 0.0, 0.5, 0.3485], ["N", 0.1667, 0.8333, 0.3485], ["N", 0.0, 0.0, 0.3485], ["N", 0.1667, 0.3333, 0.3485], ["N", 0.3333, 0.6667, 0.3485], ["N", 0.3333, 0.1667, 0.3485], ["N", 0.5, 0.5, 0.3485], ["N", 0.6667, 0.8333, 0.3485], ["N", 0.5, 0.0, 0.3485], ["N", 0.6667, 0.3333, 0.3485], ["N", 0.8333, 0.6667, 0.3485], ["N", 0.8333, 0.1667, 0.3485], ["Ga", 0.0, 0.5, 0.3138], ["Ga", 0.1667, 0.8333, 0.3138], ["Ga", 0.0, 0.0, 0.3138], ["Ga", 0.1667, 0.3333, 0.3138], ["Ga", 0.3333, 0.6667, 0.3138], ["Ga", 0.3333, 0.1667, 0.3138], ["Ga", 0.5, 0.5, 0.3138], ["Ga", 0.6667, 0.8333, 0.3138], ["Ga", 0.5, 0.0, 0.3138], ["Ga", 0.6667, 0.3333, 0.3138], ["Ga", 0.8333, 0.6667, 0.3138], ["Ga", 0.8333, 0.1667, 0.3138], ["N", 0.1667, 0.6667, 0.3024], ["N", 0.3333, 1.0, 0.3024], ["N", 0.1667, 0.1667, 0.3024], ["N", 0.3333, 0.5, 0.3024], ["N", 0.5, 0.8333, 0.3024], ["N", 0.5, 0.3333, 0.3024], ["N", 0.6667, 0.6667, 0.3024], ["N", 0.8333, 1.0, 0.3024], ["N", 0.6667, 0.1667, 0.3024], ["N", 0.8333, 0.5, 0.3024], ["N", 0.0, 0.8333, 0.3024], ["N", 1.0, 0.3333, 0.3024], ["H", 0.3333, 1.0, 0.2843], ["H", 0.1667, 0.1667, 0.2843], ["H", 0.3333, 0.5, 0.2843], ["H", 0.5, 0.8333, 0.2843], ["H", 0.6667, 0.6667, 0.2843], ["H", 0.6667, 0.1667, 0.2843], ["H", 0.8333, 0.5, 0.2843], ["H", 0.0, 0.8333, 0.2843], ["H", 1.0, 0.3333, 0.2843], ["Ga", 0.0012, 0.498, 0.0076], ["Ga", 0.1603, 0.8249, 0.9962], ["Ga", 0.0087, 0.0043, 0.0006], ["Ga", 0.1698, 0.3417, 0.9977], ["Ga", 0.3406, 0.6674, 0.9961], ["Ga", 0.3326, 0.1648, 0.0048], ["Ga", 0.4965, 0.4931, 0.9985], ["Ga", 0.667, 0.8285, 0.9997], ["Ga", 0.5077, 0.0043, 0.9951], ["Ga", 0.6721, 0.3389, 0.9973], ["Ga", 0.8358, 0.6676, 0.0067], ["Ga", 0.8351, 0.1647, 0.9989], ["N", 0.1721, 0.6661, 0.0104], ["N", 0.3304, 0.9937, 0.0088], ["N", 0.1716, 0.1765, 0.0118], ["N", 0.3373, 0.5039, 0.0109], ["N", 0.5011, 0.8352, 0.0098], ["N", 0.5026, 0.3304, 0.0112], ["N", 0.6642, 0.6588, 0.0118], ["N", 0.8359, 0.9973, 0.0112], ["N", 0.6695, 0.1706, 0.0101], ["N", 0.8357, 0.501, 0.0133], ["N", 0.004, 0.8336, 0.0121], ["N", 0.0009, 0.3307, 0.0121], ["Ga", 0.171, 0.6695, 0.0459], ["Ga", 0.3341, 0.9976, 0.0452], ["Ga", 0.1667, 0.1689, 0.0465], ["Ga", 0.3336, 0.5011, 0.0452], ["Ga", 0.4996, 0.8338, 0.0447], ["Ga", 0.5019, 0.3347, 0.0461], ["Ga", 0.664, 0.6659, 0.0467], ["Ga", 0.833, 0.9995, 0.0457], ["Ga", 0.6666, 0.1666, 0.0447], ["Ga", 0.8316, 0.4982, 0.0479], ["Ga", 0.0028, 0.8353, 0.0468], ["Ga", 0.0001, 0.3299, 0.0468], ["N", 0.0, 0.5, 0.0575], ["N", 0.1667, 0.8333, 0.0575], ["N", 0.0, 0.0, 0.0575], ["N", 0.1667, 0.3333, 0.0575], ["N", 0.3333, 0.6667, 0.0575], ["N", 0.3333, 0.1667, 0.0575], ["N", 0.5, 0.5, 0.0575], ["N", 0.6667, 0.8333, 0.0575], ["N", 0.5, 0.0, 0.0575], ["N", 0.6667, 0.3333, 0.0575], ["N", 0.8333, 0.6667, 0.0575], ["N", 0.8333, 0.1667, 0.0575], ["Ga", 0.0, 0.5, 0.0922], ["Ga", 0.1667, 0.8333, 0.0922], ["Ga", 0.0, 0.0, 0.0922], ["Ga", 0.1667, 0.3333, 0.0922], ["Ga", 0.3333, 0.6667, 0.0922], ["Ga", 0.3333, 0.1667, 0.0922], ["Ga", 0.5, 0.5, 0.0922], ["Ga", 0.6667, 0.8333, 0.0922], ["Ga", 0.5, 0.0, 0.0922], ["Ga", 0.6667, 0.3333, 0.0922], ["Ga", 0.8333, 0.6667, 0.0922], ["Ga", 0.8333, 0.1667, 0.0922], ["N", 0.1667, 0.6667, 0.1036], ["N", 0.3333, 1.0, 0.1036], ["N", 0.1667, 0.1667, 0.1036], ["N", 0.3333, 0.5, 0.1036], ["N", 0.5, 0.8333, 0.1036], ["N", 0.5, 0.3333, 0.1036], ["N", 0.6667, 0.6667, 0.1036], ["N", 0.8333, 1.0, 0.1036], ["N", 0.6667, 0.1667, 0.1036], ["N", 0.8333, 0.5, 0.1036], ["N", 0.0, 0.8333, 0.1036], ["N", 1.0, 0.3333, 0.1036], ["Ga", 0.1667, 0.6667, 0.1384], ["Ga", 0.3333, 1.0, 0.1384], ["Ga", 0.1667, 0.1667, 0.1384], ["Ga", 0.3333, 0.5, 0.1384], ["Ga", 0.5, 0.8333, 0.1384], ["Ga", 0.5, 0.3333, 0.1384], ["Ga", 0.6667, 0.6667, 0.1384], ["Ga", 0.8333, 1.0, 0.1384], ["Ga", 0.6667, 0.1667, 0.1384], ["Ga", 0.8333, 0.5, 0.1384], ["Ga", 0.0, 0.8333, 0.1384], ["Ga", 1.0, 0.3333, 0.1384], ["N", 0.0, 0.5, 0.1497], ["N", 0.1667, 0.8333, 0.1497], ["N", 0.0, 0.0, 0.1497], ["N", 0.1667, 0.3333, 0.1497], ["N", 0.3333, 0.6667, 0.1497], ["N", 0.3333, 0.1667, 0.1497], ["N", 0.5, 0.5, 0.1497], ["N", 0.6667, 0.8333, 0.1497], ["N", 0.5, 0.0, 0.1497], ["N", 0.6667, 0.3333, 0.1497], ["N", 0.8333, 0.6667, 0.1497], ["N", 0.8333, 0.1667, 0.1497], ["Ga", 0.0, 0.5, 0.1845], ["Ga", 0.1667, 0.8333, 0.1845], ["Ga", 0.0, 0.0, 0.1845], ["Ga", 0.1667, 0.3333, 0.1845], ["Ga", 0.3333, 0.6667, 0.1845], ["Ga", 0.3333, 0.1667, 0.1845], ["Ga", 0.5, 0.5, 0.1845], ["Ga", 0.6667, 0.8333, 0.1845], ["Ga", 0.5, 0.0, 0.1845], ["Ga", 0.6667, 0.3333, 0.1845], ["Ga", 0.8333, 0.6667, 0.1845], ["Ga", 0.8333, 0.1667, 0.1845], ["N", 0.1667, 0.6667, 0.1959], ["N", 0.3333, 1.0, 0.1959], ["N", 0.1667, 0.1667, 0.1959], ["N", 0.3333, 0.5, 0.1959], ["N", 0.5, 0.8333, 0.1959], ["N", 0.5, 0.3333, 0.1959], ["N", 0.6667, 0.6667, 0.1959], ["N", 0.8333, 1.0, 0.1959], ["N", 0.6667, 0.1667, 0.1959], ["N", 0.8333, 0.5, 0.1959], ["N", 0.0, 0.8333, 0.1959], ["N", 1.0, 0.3333, 0.1959], ["H", 0.3333, 1.0, 0.214], ["H", 0.1667, 0.1667, 0.214], ["H", 0.3333, 0.5, 0.214], ["H", 0.5, 0.8333, 0.214], ["H", 0.6667, 0.6667, 0.214], ["H", 0.6667, 0.1667, 0.214], ["H", 0.8333, 0.5, 0.214], ["H", 0.0, 0.8333, 0.214], ["H", 1.0, 0.3333, 0.214], ["O", 0.6746, 0.1941, 0.7188], ["O", 0.5401, 0.4584, 0.5758], ["O", 0.0766, 0.9247, 0.7628], ["O", 0.0592, 0.6624, 0.6268], ["Sc", 0.1568, 0.7805, 0.6571], ["O", 0.2271, 0.9698, 0.6407], ["Ca", 0.7749, 0.7794, 0.6551], ["O", 0.2279, 0.4704, 0.6223], ["O", 0.8727, 0.8, 0.9277], ["O", 0.5199, 0.6379, 0.9251], ["O", 0.368, 0.9769, 0.7322], ["Ca", 0.8563, 0.9772, 0.9531], ["O", 0.8082, 0.1732, 0.5325], ["Sc", 0.0505, 0.0475, 0.7405], ["Sc", 0.1836, 0.62, 0.6072], ["O", 0.796, 0.611, 0.7441], ["O", 0.6508, 0.7089, 0.865], ["Sc", 0.8695, 0.9369, 0.9031], ["Sc", 0.3573, 0.501, 0.9452], ["Ca", 0.5425, 0.2387, 0.7999], ["O", 0.7043, 0.718, 0.6166], ["Ca", 0.4638, 0.6036, 0.6233], ["O", 0.3289, 0.8447, 0.6781], ["O", 0.7531, 0.3591, 0.5762], ["O", 0.7836, 0.6218, 0.53], ["O", 0.745, 0.99, 0.9199], ["O", 0.4841, 0.4714, 0.9667], ["O", 0.73, 0.8483, 0.8163], ["O", 0.9474, 0.395, 0.9316], ["Ca", 0.0925, 0.9188, 0.9402], ["Ca", 0.8631, 0.8754, 0.7842], ["O", 0.2572, 0.1444, 0.5834], ["Ca", 0.3176, 0.3237, 0.5527], ["O", 0.6076, 0.4639, 0.8155], ["Ca", 0.7185, 0.5339, 0.6005], ["Ca", 0.8311, 0.0506, 0.7072], ["O", 0.063, 0.1662, 0.643], ["Ca", 0.7497, 0.6675, 0.8332], ["Sc", 0.3993, 0.3905, 0.8267], ["O", 0.4966, 0.0427, 0.7815], ["Ca", 0.2721, 0.0076, 0.5509], ["Ca", 0.1909, 0.6538, 0.5501], ["O", 0.5363, 0.6353, 0.6626], ["O", 0.9127, 0.1882, 0.5815], ["Ca", 0.738, 0.9257, 0.8532], ["O", 0.6735, 0.7984, 0.9683], ["Ca", 0.0069, 0.6992, 0.7616], ["O", 0.054, 0.0171, 0.97], ["Ca", 0.1214, 0.4153, 0.6584], ["O", 0.5155, 0.783, 0.7187], ["Ca", 0.6031, 0.9716, 0.5439], ["O", 0.0796, 0.6282, 0.73], ["Ca", 0.129, 0.0486, 0.6681], ["O", 0.8399, 0.9682, 0.7458], ["Sc", 0.4479, 0.9066, 0.593], ["O", 0.6128, 0.673, 0.7724], ["Ca", 0.3628, 0.3833, 0.7739], ["Sc", 0.7654, 0.8934, 0.5984], ["O", 0.5601, 0.3569, 0.7657], ["O", 0.3725, 0.2175, 0.6794], ["Sc", 0.456, 0.6241, 0.6953], ["O", 0.4825, 0.4832, 0.5291], ["Ca", 0.5357, 0.9037, 0.6527], ["O", 0.7242, 0.8656, 0.5312], ["Ca", 0.2966, 0.7703, 0.7163], ["O", 0.9365, 0.0325, 0.8711], ["Ca", 0.5682, 0.6714, 0.5509], ["Ca", 0.0968, 0.5667, 0.9522], ["Sc", 0.6904, 0.5499, 0.7795], ["O", 0.0532, 0.0781, 0.9174], ["O", 0.8706, 0.6809, 0.795], ["Ca", 0.0543, 0.4461, 0.709], ["Ca", 0.3171, 0.0653, 0.7643], ["O", 0.5319, 0.0217, 0.9634], ["Ca", 0.5396, 0.8442, 0.9425], ["O", 0.4039, 0.2028, 0.5309], ["O", 0.2563, 0.4801, 0.6956], ["O", 0.3967, 0.7136, 0.5321], ["O", 0.9852, 0.7952, 0.6691], ["Ca", 0.5575, 0.4369, 0.671], ["O", 0.3669, 0.516, 0.8061], ["Ca", 0.6369, 0.4131, 0.5433], ["Ca", 0.7387, 0.2401, 0.9461], ["Ca", 0.2809, 0.2935, 0.7085], ["O", 0.3923, 0.7615, 0.6205], ["O", 0.1133, 0.7689, 0.9657], ["O", 0.1518, 0.8084, 0.5315], ["Ca", 0.4603, 0.5483, 0.8878], ["O", 0.9276, 0.8889, 0.5821], ["Sc", 0.8762, 0.126, 0.6527], ["Ca", 0.0427, 0.2645, 0.9358], ["O", 0.7182, 0.402, 0.9675], ["Ca", 0.5754, 0.023, 0.7466], ["O", 0.7561, 0.0087, 0.6249], ["O", 0.5854, 0.1107, 0.6647], ["Ca", 0.9524, 0.7954, 0.5476], ["O", 0.5228, 0.0825, 0.6115], ["O", 0.0512, 0.571, 0.6764], ["O", 0.0614, 0.0699, 0.7062], ["Ca", 0.6726, 0.7266, 0.7355], ["O", 0.9459, 0.247, 0.6864], ["O", 0.8896, 0.3118, 0.6414], ["Ca", 0.4972, 0.2193, 0.585], ["O", 0.0905, 0.491, 0.5795], ["O", 0.0607, 0.0017, 0.53], ["O", 0.3449, 0.3656, 0.8608], ["Ca", 0.5164, 0.735, 0.8001], ["Ca", 0.6494, 0.3982, 0.7276], ["O", 0.5197, 0.5062, 0.7112], ["O", 0.4746, 0.0336, 0.564], ["Ca", 0.1552, 0.2215, 0.885], ["Ca", 0.9427, 0.6598, 0.7021], ["O", 0.9838, 0.4888, 0.5325], ["Ca", 0.7612, 0.2769, 0.6826], ["O", 0.3404, 0.2325, 0.8031], ["O", 0.753, 0.4736, 0.6882], ["O", 0.8621, 0.1685, 0.9674], ["Ca", 0.109, 0.2576, 0.6051], ["O", 0.1723, 0.3853, 0.9667], ["Sc", 0.9194, 0.3522, 0.5602], ["O", 0.2298, 0.2248, 0.7469], ["O", 0.2553, 0.3984, 0.915], ["O", 0.6371, 0.4081, 0.6341], ["Ca", 0.4442, 0.0687, 0.6958], ["Ca", 0.8748, 0.506, 0.6487], ["Ca", 0.1342, 0.9224, 0.6042], ["Ca", 0.4529, 0.1583, 0.6421], ["O", 0.2363, 0.8007, 0.5847], ["O", 0.595, 0.8533, 0.5786], ["O", 0.3392, 0.6659, 0.963], ["Ca", 0.7613, 0.2071, 0.6083], ["Ca", 0.9449, 0.0865, 0.5488], ["O", 0.7626, 0.9492, 0.6727], ["Ca", 0.6874, 0.6221, 0.9465], ["O", 0.132, 0.3032, 0.5332]]}, "structure_after_r2scan": {"lattice_angstrom": [[9.567, 5.524, 0.0], [-9.567, 5.524, 0.0], [0.0, 0.0, 56.309]], "sites_fractional": [["Ga", 0.9955, 0.4966, 0.5006], ["Ga", 0.1538, 0.8228, 0.4995], ["Ga", 0.0081, 0.0014, 0.499], ["Ga", 0.16, 0.3312, 0.501], ["Ga", 0.3334, 0.6661, 0.5008], ["Ga", 0.3407, 0.1776, 0.4999], ["Ga", 0.4951, 0.5062, 0.4977], ["Ga", 0.6756, 0.8407, 0.5004], ["Ga", 0.4931, 0.996, 0.4919], ["Ga", 0.6666, 0.3343, 0.4903], ["Ga", 0.8233, 0.6621, 0.4985], ["Ga", 0.8366, 0.1719, 0.5006], ["N", 0.1648, 0.6632, 0.4879], ["N", 0.3263, 0.9991, 0.4882], ["N", 0.1728, 0.171, 0.4874], ["N", 0.325, 0.4986, 0.4872], ["N", 0.5023, 0.8336, 0.4874], ["N", 0.5021, 0.3395, 0.4858], ["N", 0.6629, 0.6714, 0.4865], ["N", 0.8403, 0.0075, 0.4879], ["N", 0.6643, 0.1642, 0.4867], ["N", 0.8343, 0.5008, 0.4862], ["N", 0.9931, 0.8279, 0.4867], ["N", 0.9969, 0.3341, 0.4873], ["Ga", 0.1667, 0.6656, 0.4533], ["Ga", 0.3291, 0.9997, 0.4523], ["Ga", 0.1669, 0.168, 0.453], ["Ga", 0.3305, 0.4992, 0.453], ["Ga", 0.5003, 0.8298, 0.4522], ["Ga", 0.4975, 0.3343, 0.4513], ["Ga", 0.6665, 0.6677, 0.4524], ["Ga", 0.8347, 0.0009, 0.4533], ["Ga", 0.6687, 0.1656, 0.4509], ["Ga", 0.8374, 0.5037, 0.4515], ["Ga", 0.9989, 0.833, 0.4526], ["Ga", 0.0006, 0.3339, 0.4531], ["N", 0.0, 0.5, 0.4408], ["N", 0.1667, 0.8333, 0.4408], ["N", 0.0, 0.0, 0.4408], ["N", 0.1667, 0.3333, 0.4408], ["N", 0.3333, 0.6667, 0.4408], ["N", 0.3333, 0.1667, 0.4408], ["N", 0.5, 0.5, 0.4408], ["N", 0.6667, 0.8333, 0.4408], ["N", 0.5, 0.0, 0.4408], ["N", 0.6667, 0.3333, 0.4408], ["N", 0.8333, 0.6667, 0.4408], ["N", 0.8333, 0.1667, 0.4408], ["Ga", 0.0, 0.5, 0.406], ["Ga", 0.1667, 0.8333, 0.406], ["Ga", 0.0, 0.0, 0.406], ["Ga", 0.1667, 0.3333, 0.406], ["Ga", 0.3333, 0.6667, 0.406], ["Ga", 0.3333, 0.1667, 0.406], ["Ga", 0.5, 0.5, 0.406], ["Ga", 0.6667, 0.8333, 0.406], ["Ga", 0.5, 0.0, 0.406], ["Ga", 0.6667, 0.3333, 0.406], ["Ga", 0.8333, 0.6667, 0.406], ["Ga", 0.8333, 0.1667, 0.406], ["N", 0.1667, 0.6667, 0.3947], ["N", 0.3333, 1.0, 0.3947], ["N", 0.1667, 0.1667, 0.3947], ["N", 0.3333, 0.5, 0.3947], ["N", 0.5, 0.8333, 0.3947], ["N", 0.5, 0.3333, 0.3947], ["N", 0.6667, 0.6667, 0.3947], ["N", 0.8333, 1.0, 0.3947], ["N", 0.6667, 0.1667, 0.3947], ["N", 0.8333, 0.5, 0.3947], ["N", 0.0, 0.8333, 0.3947], ["N", 1.0, 0.3333, 0.3947], ["Ga", 0.1667, 0.6667, 0.3599], ["Ga", 0.3333, 1.0, 0.3599], ["Ga", 0.1667, 0.1667, 0.3599], ["Ga", 0.3333, 0.5, 0.3599], ["Ga", 0.5, 0.8333, 0.3599], ["Ga", 0.5, 0.3333, 0.3599], ["Ga", 0.6667, 0.6667, 0.3599], ["Ga", 0.8333, 1.0, 0.3599], ["Ga", 0.6667, 0.1667, 0.3599], ["Ga", 0.8333, 0.5, 0.3599], ["Ga", 0.0, 0.8333, 0.3599], ["Ga", 1.0, 0.3333, 0.3599], ["N", 0.0, 0.5, 0.3485], ["N", 0.1667, 0.8333, 0.3485], ["N", 0.0, 0.0, 0.3485], ["N", 0.1667, 0.3333, 0.3485], ["N", 0.3333, 0.6667, 0.3485], ["N", 0.3333, 0.1667, 0.3485], ["N", 0.5, 0.5, 0.3485], ["N", 0.6667, 0.8333, 0.3485], ["N", 0.5, 0.0, 0.3485], ["N", 0.6667, 0.3333, 0.3485], ["N", 0.8333, 0.6667, 0.3485], ["N", 0.8333, 0.1667, 0.3485], ["Ga", 0.0, 0.5, 0.3138], ["Ga", 0.1667, 0.8333, 0.3138], ["Ga", 0.0, 0.0, 0.3138], ["Ga", 0.1667, 0.3333, 0.3138], ["Ga", 0.3333, 0.6667, 0.3138], ["Ga", 0.3333, 0.1667, 0.3138], ["Ga", 0.5, 0.5, 0.3138], ["Ga", 0.6667, 0.8333, 0.3138], ["Ga", 0.5, 0.0, 0.3138], ["Ga", 0.6667, 0.3333, 0.3138], ["Ga", 0.8333, 0.6667, 0.3138], ["Ga", 0.8333, 0.1667, 0.3138], ["N", 0.1667, 0.6667, 0.3024], ["N", 0.3333, 1.0, 0.3024], ["N", 0.1667, 0.1667, 0.3024], ["N", 0.3333, 0.5, 0.3024], ["N", 0.5, 0.8333, 0.3024], ["N", 0.5, 0.3333, 0.3024], ["N", 0.6667, 0.6667, 0.3024], ["N", 0.8333, 1.0, 0.3024], ["N", 0.6667, 0.1667, 0.3024], ["N", 0.8333, 0.5, 0.3024], ["N", 0.0, 0.8333, 0.3024], ["N", 1.0, 0.3333, 0.3024], ["H", 0.3333, 1.0, 0.2843], ["H", 0.1667, 0.1667, 0.2843], ["H", 0.3333, 0.5, 0.2843], ["H", 0.5, 0.8333, 0.2843], ["H", 0.6667, 0.6667, 0.2843], ["H", 0.6667, 0.1667, 0.2843], ["H", 0.8333, 0.5, 0.2843], ["H", 0.0, 0.8333, 0.2843], ["H", 1.0, 0.3333, 0.2843], ["Ga", 0.0004, 0.4972, 0.0076], ["Ga", 0.159, 0.8249, 0.9961], ["Ga", 0.0062, 0.0034, 0.0001], ["Ga", 0.1682, 0.3412, 0.9983], ["Ga", 0.3384, 0.6669, 0.9966], ["Ga", 0.3325, 0.1652, 0.0045], ["Ga", 0.4948, 0.4922, 0.999], ["Ga", 0.666, 0.8277, 0.9998], ["Ga", 0.5069, 0.004, 0.9953], ["Ga", 0.671, 0.3388, 0.9975], ["Ga", 0.8356, 0.6673, 0.006], ["Ga", 0.8335, 0.1635, 0.9987], ["N", 0.1706, 0.6661, 0.0105], ["N", 0.33, 0.994, 0.0088], ["N", 0.1703, 0.175, 0.0115], ["N", 0.3357, 0.5034, 0.0112], ["N", 0.5004, 0.8347, 0.01], ["N", 0.502, 0.3302, 0.0114], ["N", 0.6638, 0.6583, 0.0118], ["N", 0.8346, 0.9967, 0.0112], ["N", 0.6687, 0.1704, 0.0102], ["N", 0.8353, 0.5008, 0.0131], ["N", 0.0031, 0.8339, 0.0119], ["N", 0.9988, 0.3294, 0.0122], ["Ga", 0.1708, 0.6695, 0.0459], ["Ga", 0.334, 0.9976, 0.0451], ["Ga", 0.1664, 0.1687, 0.0463], ["Ga", 0.3335, 0.5011, 0.0453], ["Ga", 0.4996, 0.8339, 0.0447], ["Ga", 0.5017, 0.3344, 0.0461], ["Ga", 0.6642, 0.6658, 0.0465], ["Ga", 0.8329, 0.9995, 0.0455], ["Ga", 0.6665, 0.1666, 0.0447], ["Ga", 0.8315, 0.4984, 0.0477], ["Ga", 0.0024, 0.8353, 0.0465], ["Ga", 0.9996, 0.3297, 0.0467], ["N", 0.0, 0.5, 0.0575], ["N", 0.1667, 0.8333, 0.0575], ["N", 0.0, 0.0, 0.0575], ["N", 0.1667, 0.3333, 0.0575], ["N", 0.3333, 0.6667, 0.0575], ["N", 0.3333, 0.1667, 0.0575], ["N", 0.5, 0.5, 0.0575], ["N", 0.6667, 0.8333, 0.0575], ["N", 0.5, 0.0, 0.0575], ["N", 0.6667, 0.3333, 0.0575], ["N", 0.8333, 0.6667, 0.0575], ["N", 0.8333, 0.1667, 0.0575], ["Ga", 0.0, 0.5, 0.0922], ["Ga", 0.1667, 0.8333, 0.0922], ["Ga", 0.0, 0.0, 0.0922], ["Ga", 0.1667, 0.3333, 0.0922], ["Ga", 0.3333, 0.6667, 0.0922], ["Ga", 0.3333, 0.1667, 0.0922], ["Ga", 0.5, 0.5, 0.0922], ["Ga", 0.6667, 0.8333, 0.0922], ["Ga", 0.5, 0.0, 0.0922], ["Ga", 0.6667, 0.3333, 0.0922], ["Ga", 0.8333, 0.6667, 0.0922], ["Ga", 0.8333, 0.1667, 0.0922], ["N", 0.1667, 0.6667, 0.1036], ["N", 0.3333, 1.0, 0.1036], ["N", 0.1667, 0.1667, 0.1036], ["N", 0.3333, 0.5, 0.1036], ["N", 0.5, 0.8333, 0.1036], ["N", 0.5, 0.3333, 0.1036], ["N", 0.6667, 0.6667, 0.1036], ["N", 0.8333, 1.0, 0.1036], ["N", 0.6667, 0.1667, 0.1036], ["N", 0.8333, 0.5, 0.1036], ["N", 0.0, 0.8333, 0.1036], ["N", 1.0, 0.3333, 0.1036], ["Ga", 0.1667, 0.6667, 0.1384], ["Ga", 0.3333, 1.0, 0.1384], ["Ga", 0.1667, 0.1667, 0.1384], ["Ga", 0.3333, 0.5, 0.1384], ["Ga", 0.5, 0.8333, 0.1384], ["Ga", 0.5, 0.3333, 0.1384], ["Ga", 0.6667, 0.6667, 0.1384], ["Ga", 0.8333, 1.0, 0.1384], ["Ga", 0.6667, 0.1667, 0.1384], ["Ga", 0.8333, 0.5, 0.1384], ["Ga", 0.0, 0.8333, 0.1384], ["Ga", 1.0, 0.3333, 0.1384], ["N", 0.0, 0.5, 0.1497], ["N", 0.1667, 0.8333, 0.1497], ["N", 0.0, 0.0, 0.1497], ["N", 0.1667, 0.3333, 0.1497], ["N", 0.3333, 0.6667, 0.1497], ["N", 0.3333, 0.1667, 0.1497], ["N", 0.5, 0.5, 0.1497], ["N", 0.6667, 0.8333, 0.1497], ["N", 0.5, 0.0, 0.1497], ["N", 0.6667, 0.3333, 0.1497], ["N", 0.8333, 0.6667, 0.1497], ["N", 0.8333, 0.1667, 0.1497], ["Ga", 0.0, 0.5, 0.1845], ["Ga", 0.1667, 0.8333, 0.1845], ["Ga", 0.0, 0.0, 0.1845], ["Ga", 0.1667, 0.3333, 0.1845], ["Ga", 0.3333, 0.6667, 0.1845], ["Ga", 0.3333, 0.1667, 0.1845], ["Ga", 0.5, 0.5, 0.1845], ["Ga", 0.6667, 0.8333, 0.1845], ["Ga", 0.5, 0.0, 0.1845], ["Ga", 0.6667, 0.3333, 0.1845], ["Ga", 0.8333, 0.6667, 0.1845], ["Ga", 0.8333, 0.1667, 0.1845], ["N", 0.1667, 0.6667, 0.1959], ["N", 0.3333, 1.0, 0.1959], ["N", 0.1667, 0.1667, 0.1959], ["N", 0.3333, 0.5, 0.1959], ["N", 0.5, 0.8333, 0.1959], ["N", 0.5, 0.3333, 0.1959], ["N", 0.6667, 0.6667, 0.1959], ["N", 0.8333, 1.0, 0.1959], ["N", 0.6667, 0.1667, 0.1959], ["N", 0.8333, 0.5, 0.1959], ["N", 0.0, 0.8333, 0.1959], ["N", 1.0, 0.3333, 0.1959], ["H", 0.3333, 1.0, 0.214], ["H", 0.1667, 0.1667, 0.214], ["H", 0.3333, 0.5, 0.214], ["H", 0.5, 0.8333, 0.214], ["H", 0.6667, 0.6667, 0.214], ["H", 0.6667, 0.1667, 0.214], ["H", 0.8333, 0.5, 0.214], ["H", 0.0, 0.8333, 0.214], ["H", 1.0, 0.3333, 0.214], ["O", 0.5985, 0.2029, 0.7222], ["O", 0.5099, 0.4598, 0.5767], ["O", 0.0242, 0.9303, 0.7661], ["O", 0.011, 0.6704, 0.6286], ["Sc", 0.1047, 0.7923, 0.6587], ["O", 0.1786, 0.9815, 0.642], ["Ca", 0.7296, 0.7895, 0.6578], ["O", 0.1872, 0.4923, 0.6264], ["O", 0.859, 0.7866, 0.9273], ["O", 0.509, 0.6326, 0.9265], ["O", 0.304, 0.9758, 0.7347], ["Ca", 0.8468, 0.9729, 0.9516], ["O", 0.8121, 0.1814, 0.5326], ["Sc", 0.0024, 0.0527, 0.7432], ["Sc", 0.1408, 0.6332, 0.6096], ["O", 0.7424, 0.6222, 0.7477], ["O", 0.6577, 0.7326, 0.8717], ["Sc", 0.8445, 0.9149, 0.9017], ["Sc", 0.3477, 0.4961, 0.9463], ["Ca", 0.5044, 0.2478, 0.8014], ["O", 0.6642, 0.7256, 0.6196], ["Ca", 0.4211, 0.6214, 0.626], ["O", 0.2755, 0.8538, 0.6801], ["O", 0.7176, 0.3522, 0.5752], ["O", 0.784, 0.6245, 0.5298], ["O", 0.7237, 0.9712, 0.9187], ["O", 0.4746, 0.4638, 0.9674], ["O", 0.6808, 0.848, 0.8207], ["O", 0.9417, 0.3916, 0.932], ["Ca", 0.0755, 0.9103, 0.9395], ["Ca", 0.811, 0.8821, 0.7873], ["O", 0.2306, 0.1324, 0.5793], ["Ca", 0.3068, 0.3275, 0.5527], ["O", 0.566, 0.4722, 0.8184], ["Ca", 0.6728, 0.5433, 0.6038], ["Ca", 0.7953, 0.0587, 0.7086], ["O", 0.0164, 0.1855, 0.6469], ["Ca", 0.7195, 0.6741, 0.8362], ["Sc", 0.3604, 0.3909, 0.8291], ["O", 0.4475, 0.0505, 0.7834], ["Ca", 0.2584, 0.0045, 0.5494], ["Ca", 0.163, 0.6468, 0.5516], ["O", 0.4875, 0.6469, 0.6655], ["O", 0.8505, 0.1711, 0.581], ["Ca", 0.7154, 0.9379, 0.8567], ["O", 0.6697, 0.795, 0.9685], ["Ca", 0.9549, 0.7059, 0.7642], ["O", 0.0439, 0.0142, 0.9692], ["Ca", 0.0792, 0.4257, 0.6617], ["O", 0.4585, 0.7878, 0.7215], ["Ca", 0.6276, 0.0075, 0.5512], ["O", 0.0223, 0.6313, 0.7324], ["Ca", 0.085, 0.0636, 0.6697], ["O", 0.7931, 0.9757, 0.7476], ["Sc", 0.4091, 0.908, 0.5941], ["O", 0.5695, 0.6906, 0.7763], ["Ca", 0.3116, 0.3852, 0.7771], ["Sc", 0.732, 0.9007, 0.6006], ["O", 0.5101, 0.3694, 0.7687], ["O", 0.3236, 0.2287, 0.6817], ["Sc", 0.4039, 0.6308, 0.6982], ["O", 0.4778, 0.4941, 0.5293], ["Ca", 0.4836, 0.9094, 0.6559], ["O", 0.6907, 0.8631, 0.5325], ["Ca", 0.2385, 0.7733, 0.718], ["O", 0.9209, 0.0328, 0.8716], ["Ca", 0.5284, 0.6755, 0.5523], ["Ca", 0.0907, 0.5651, 0.9522], ["Sc", 0.6415, 0.5611, 0.7826], ["O", 0.0289, 0.0647, 0.9176], ["O", 0.8238, 0.6897, 0.798], ["Ca", 0.0005, 0.4545, 0.711], ["Ca", 0.2634, 0.0683, 0.7681], ["O", 0.5302, 0.0203, 0.9637], ["Ca", 0.5316, 0.8383, 0.943], ["O", 0.3963, 0.208, 0.5312], ["O", 0.2034, 0.4863, 0.6986], ["O", 0.3562, 0.6881, 0.5327], ["O", 0.9405, 0.8112, 0.672], ["Ca", 0.5088, 0.4468, 0.6731], ["O", 0.3211, 0.5165, 0.8099], ["Ca", 0.6233, 0.4269, 0.5442], ["Ca", 0.733, 0.2387, 0.9462], ["Ca", 0.2325, 0.3025, 0.7116], ["O", 0.3466, 0.7746, 0.623], ["O", 0.1078, 0.7684, 0.9657], ["O", 0.1315, 0.8017, 0.5315], ["Ca", 0.4503, 0.5491, 0.89], ["O", 0.8942, 0.8968, 0.5834], ["Sc", 0.8254, 0.138, 0.6547], ["Ca", 0.0362, 0.2593, 0.9367], ["O", 0.7153, 0.4017, 0.9676], ["Ca", 0.5142, 0.0235, 0.748], ["O", 0.7138, 0.0171, 0.6264], ["O", 0.5348, 0.1183, 0.667], ["Ca", 0.9345, 0.7955, 0.55], ["O", 0.472, 0.0859, 0.6125], ["O", 0.0012, 0.5793, 0.6784], ["O", 0.0172, 0.0843, 0.7086], ["Ca", 0.6193, 0.7375, 0.739], ["O", 0.8841, 0.258, 0.688], ["O", 0.8611, 0.3225, 0.6377], ["Ca", 0.465, 0.2196, 0.5836], ["O", 0.0483, 0.4801, 0.5829], ["O", 0.0369, 0.9932, 0.5306], ["O", 0.3249, 0.3701, 0.8637], ["Ca", 0.4675, 0.7371, 0.8047], ["Ca", 0.5932, 0.4111, 0.7307], ["O", 0.4668, 0.5143, 0.7143], ["O", 0.4569, 0.0328, 0.5647], ["Ca", 0.1337, 0.2144, 0.8859], ["Ca", 0.8925, 0.6675, 0.7037], ["O", 0.9681, 0.484, 0.5327], ["Ca", 0.6953, 0.2793, 0.6878], ["O", 0.2996, 0.2342, 0.8054], ["O", 0.7016, 0.4825, 0.6909], ["O", 0.8537, 0.1626, 0.9671], ["Ca", 0.0287, 0.2948, 0.61], ["O", 0.1631, 0.3858, 0.9675], ["Sc", 0.8846, 0.3486, 0.5605], ["O", 0.1779, 0.2303, 0.7502], ["O", 0.245, 0.3925, 0.9165], ["O", 0.5931, 0.4133, 0.6368], ["Ca", 0.3836, 0.074, 0.6983], ["Ca", 0.8295, 0.5019, 0.6502], ["Ca", 0.1045, 0.9402, 0.6038], ["Ca", 0.4069, 0.1666, 0.6432], ["O", 0.1978, 0.801, 0.585], ["O", 0.5564, 0.8474, 0.582], ["O", 0.3336, 0.6645, 0.9636], ["Ca", 0.7073, 0.2033, 0.6084], ["Ca", 0.9558, 0.1019, 0.5519], ["O", 0.7147, 0.959, 0.6748], ["Ca", 0.6775, 0.6154, 0.9467], ["O", 0.1263, 0.3019, 0.5328]]}, "definitions": "The barrier for holes is the channel's valence edge less the insulator's, and that for electrons is the insulator's conduction edge less the channel's. By our own rule, the glass's valence edge passes over one filled level for every 20 anions, which in oxides usually puts it 0.2 to 0.7 eV under the highest, and with nitrogen can put it further. Its conduction edge passes over up to as many empty levels that are spread over fewer than ten atoms.", "run_times": ["r²SCAN and HSE06 on the channel's crystal (4 atoms): 11 s on 16 vCPUs (Intel Xeon).", "melt, quench and vibrations of the glass with PET-MAD, 6 runs (105 atoms): 1,685 to 2,593 s each on 4 vCPUs (AMD EPYC).", "r²SCAN relaxation of the glass in the DFT code, 6 runs (105 atoms): 153 to 380 s each on 16 vCPUs (AMD EPYC, Intel Xeon).", "levels of the glass in the DFT code, once with HSE06 and twice with dielectric-dependent PBE0, 6 runs (105 atoms): 327 to 569 s each on 16 vCPUs (AMD EPYC, Intel Xeon).", "melt and quench of the insulator on the channel with PET-MAD, 10 runs (303 atoms): 678 to 3,423 s each on 16 vCPUs (AMD EPYC, Intel Xeon).", "r²SCAN relaxation of the stack in the DFT code, 10 runs (393 atoms): 610 to 967 s each on 16 vCPUs (AMD EPYC, Intel Xeon)."]}